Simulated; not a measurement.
{"material": "amorphous SiO₂/largely crystalline HfO₂ with an oxide layer of 75% Be and 25% Ce", "family": "dipole layers between amorphous silica and largely crystalline hafnia", "design": {"dopant": "Be", "codopant": "Ce", "share": 25}, "added_cations_1e14_per_cm2": {"Be": 5.44, "Ce": 1.81}, "method": "Learned potentials made this structure. NEP89 quenched the two films, and PET-MAD relaxed them, and then, with every mass set to 25 u, melted the middle of the stack at 5000 K, held it at 3200 K for 4.5 ps, cooled it to 1400 K in 9 ps and then to 100 K, and relaxed it. r²SCAN at 500 eV (PAW, Γ point, dipole correction) then relaxed it for up to 12 steps, towards 0.12 eV/Å. Atoms tagged 0 stayed where the potentials put them, and those tagged 2 moved as one body. The undoped stacks' and crystalline oxides' values were calculated beforehand in the DFT code, with the same PAW files. A threshold shift is the vacuum step of a blank, which is the same stack with a layer of HfO₂, less this stack's.", "check_against_measurements": "This method missed its check: for six elements, differences between mean shifts were 0.32 V off, where 0.25 was allowed and predicting no change gives 0.44. That supports a large change's direction, and not its size. The other quantities are unchecked. No measured shift was compared for Be. No measured shift was compared for Ce.", "limits": "There is no silicon channel, gate metal or fixed charge, and the layer was put at the interface by hand. The potentials have no explicit long-range electrostatics. PET-MAD's energies favour large dipoles more than r²SCAN's do, so it probably exaggerates differences between layers. The slab's free faces can set its gap. The melt's height is fixed by an assumed volume for each oxide, which the added thickness mostly repeats.", "note": "This is one small glass. Its step scatters from glass to glass by 0.6 to 1.2 V, depending on the layer, so only the mean of many is a prediction. A state's shares are as the DFT code divides it among the atoms, and another division would give other shares.", "zero_of_the_shifts": "The blank only adds HfO₂ to HfO₂, which should shift nothing, yet its vacuum step lies 0.26 ± 0.05 V from that of the stack with no layer, for an unknown cause. So the zero of these shifts is unsure by about that much, and those from the blank were mostly more negative than the measured ones. This layer's mean shift is negative from the blank and positive from the stack with no layer, so the calculation doesn't show which way it moves a threshold.", "threshold_shift_of_all_cells_V": {"mean": -0.1, "standard_error": 0.067, "cells": 124, "mean_from_the_stack_with_no_layer": 0.153}, "r2SCAN": {"vacuum_step_hafnia_less_silica_eV": -2.201, "slab_gap_eV": 1.013, "highest_filled_state_shares": {"Si": 0.03, "O": 0.93, "Hf": 0.0, "Ce": 0.01, "Be": 0.02}, "lowest_empty_state_shares": {"Si": 0.0, "O": 0.03, "Hf": 0.0, "Ce": 0.96, "Be": 0.0}, "threshold_shift_V": 0.6, "largest_force_left_eV_per_angstrom": 0.071, "dopants": {"Be": {"effective_coordination_number": 2.96, "oxygen_bond_angstrom": 1.569, "share_of_its_oxygens_on_Si": 0.56, "share_of_its_oxygens_on_Hf": 0.5}, "Ce": {"effective_coordination_number": 4.99, "oxygen_bond_angstrom": 2.245, "share_of_its_oxygens_on_Si": 0.58, "share_of_its_oxygens_on_Hf": 0.5}}, "Si_O_Si_bridges": 41, "oxygens_on_one_Si": 14, "O_O_bonds": 0}, "structure_from_the_learned_potentials": {"cell_angstrom": [10.5, 10.5, 28.0], "elements": "Si Si Si Si O Si O O O O O O O O Si O Si O O O O Si Si O Si O Si Si O Si O Si O O Si O O Si Si O Si O O O Si O Si O O O O O O O O Si O O O Si O O O O O O Si O O O Si O O O O Hf Hf Hf O O Hf O Hf O Hf O O Hf O O Hf Hf O O Hf Hf O O Hf Hf O O O O Hf O O Hf O Hf O O Hf O O O O O O O Hf O O O O Hf Hf O O O O O Hf Hf O O O O O O O O Hf Hf Ce O O O Be O Be O Be Be Be O O O Ce O O Be", "tags": "101101010100101010011001100100000010100100011100110111110010110101011110122222222111122111122121111111221112212121212212111211212211122212122222111111111111111111", "positions_angstrom": [[4.33, 1.099, 11.049], [0.029, 0.477, 6.326], [8.109, 2.898, 14.077], [1.351, 1.08, 9.984], [0.359, 4.674, 5.687], [9.085, 2.475, 11.25], [9.82, 3.483, 7.709], [0.141, 1.904, 10.818], [0.684, 6.24, 7.897], [8.045, 1.27, 11.504], [0.181, 1.954, 5.675], [3.672, 9.9, 7.979], [10.434, 7.307, 10.331], [10.15, 7.222, 5.698], [4.413, 3.877, 9.64], [7.643, 7.976, 5.776], [10.353, 6.04, 9.292], [6.54, 6.491, 7.574], [8.519, 3.264, 5.406], [4.874, 10.468, 10.044], [2.744, 0.985, 16.684], [5.299, 6.483, 8.586], [2.772, 0.63, 7.377], [1.516, 3.858, 12.485], [8.25, 10.164, 11.499], [7.267, 3.893, 7.629], [9.726, 9.904, 8.847], [1.754, 4.719, 11.18], [4.418, 3.445, 8.078], [9.18, 8.419, 6.203], [9.658, 9.838, 5.527], [4.358, 3.107, 6.507], [4.987, 6.878, 5.495], [2.139, 1.494, 8.605], [0.64, 7.22, 11.826], [1.559, 10.446, 6.535], [6.129, 8.284, 16.804], [0.732, 6.16, 6.267], [6.57, 6.749, 5.986], [5.27, 7.993, 9.168], [3.713, 6.039, 6.158], [9.44, 8.628, 7.822], [3.912, 6.239, 7.762], [2.962, 4.243, 10.224], [4.155, 9.169, 9.349], [1.983, 6.278, 11.634], [8.556, 4.02, 8.584], [9.779, 0.637, 7.771], [5.693, 9.126, 14.34], [3.201, 0.142, 14.448], [2.232, 6.563, 5.765], [2.597, 1.014, 11.102], [5.347, 5.24, 9.676], [9.606, 9.923, 12.365], [4.822, 2.58, 10.57], [2.938, 1.59, 15.148], [7.074, 5.351, 5.336], [8.817, 5.601, 8.906], [8.466, 3.246, 9.979], [9.993, 3.36, 6.098], [0.463, 4.79, 10.164], [2.898, 8.578, 10.101], [3.708, 4.437, 5.81], [0.625, 10.146, 9.68], [3.584, 1.677, 6.418], [10.085, 6.58, 12.872], [7.146, 3.866, 6.004], [2.53, 8.569, 16.764], [6.932, 9.426, 12.086], [8.53, 9.814, 9.92], [5.416, 9.553, 12.77], [5.812, 2.971, 5.774], [8.12, 2.68, 18.226], [0.821, 6.729, 22.612], [7.824, 6.728, 22.604], [4.324, 0.11, 21.134], [6.073, 2.774, 22.234], [7.824, 0.112, 21.136], [6.073, 4.245, 20.842], [9.576, 6.773, 20.649], [9.573, 2.774, 22.241], [8.058, 9.549, 15.255], [2.442, 1.695, 18.514], [5.221, 4.936, 14.946], [0.5, 8.849, 16.486], [6.075, 6.772, 20.649], [9.574, 4.245, 20.85], [7.747, 4.347, 17.254], [0.865, 5.549, 18.935], [8.84, 1.626, 14.701], [7.76, 9.448, 17.303], [7.824, 5.36, 21.131], [7.82, 3.922, 22.662], [9.568, 5.369, 17.056], [0.824, 5.362, 21.137], [9.598, 6.052, 14.711], [8.266, 4.216, 15.161], [0.189, 10.117, 14.901], [1.053, 4.534, 17.112], [4.369, 4.594, 16.862], [2.856, 3.489, 17.715], [4.311, 8.23, 18.616], [2.57, 1.525, 20.652], [2.572, 9.498, 20.85], [9.663, 1.379, 18.519], [0.916, 0.421, 19.046], [2.671, 5.847, 16.855], [0.822, 0.112, 21.137], [6.075, 1.522, 20.651], [5.98, 7.074, 18.534], [2.57, 6.776, 20.653], [9.547, 0.082, 17.028], [4.324, 5.36, 21.133], [6.263, 5.778, 16.888], [4.325, 6.727, 22.607], [7.734, 8.067, 18.895], [9.572, 9.496, 20.845], [4.324, 3.919, 22.66], [4.29, 0.846, 18.942], [6.074, 9.494, 20.845], [6.171, 1.594, 18.505], [7.8, 0.302, 19.015], [7.813, 5.48, 18.981], [0.823, 1.479, 22.612], [9.193, 7.994, 16.957], [9.512, 6.86, 18.56], [2.573, 2.774, 22.237], [1.599, 2.145, 14.425], [7.822, 9.17, 22.662], [0.82, 9.172, 22.663], [0.457, 7.273, 15.361], [0.739, 8.045, 18.472], [2.611, 7.159, 18.445], [2.572, 8.024, 22.238], [4.324, 9.169, 22.661], [0.824, 3.922, 22.664], [5.807, 3.318, 17.543], [7.824, 1.479, 22.611], [4.924, 0.628, 12.48], [4.323, 1.477, 22.606], [2.574, 4.246, 20.848], [9.573, 1.525, 20.655], [6.074, 8.022, 22.234], [9.572, 8.023, 22.235], [4.386, 9.562, 16.324], [6.154, 0.37, 16.975], [0.492, 2.741, 17.902], [4.059, 2.785, 15.232], [2.991, 8.284, 11.579], [7.541, 6.873, 14.709], [1.19, 3.588, 13.936], [4.393, 5.619, 18.845], [9.114, 0.202, 15.183], [7.125, 8.457, 14.722], [5.3, 3.438, 14.456], [4.303, 8.541, 12.271], [9.004, 3.292, 12.678], [1.492, 8.542, 12.31], [1.012, 0.088, 13.096], [0.591, 4.519, 15.067], [6.528, 2.822, 13.861], [6.393, 5.941, 15.227]]}, "structure_after_r2SCAN": {"cell_angstrom": [10.5, 10.5, 28.0], "elements": "Si Si Si Si O Si O O O O O O O O Si O Si O O O O Si Si O Si O Si Si O Si O Si O O Si O O Si Si O Si O O O Si O Si O O O O O O O O Si O O O Si O O O O O O Si O O O Si O O O O Hf Hf Hf O O Hf O Hf O Hf O O Hf O O Hf Hf O O Hf Hf O O Hf Hf O O O O Hf O O Hf O Hf O O Hf O O O O O O O Hf O O O O Hf Hf O O O O O Hf Hf O O O O O O O O Hf Hf Ce O O O Be O Be O Be Be Be O O O Ce O O Be", "tags": "101101010100101010011001100100000010100100011100110111110010110101011110122222222111122111122121111111221112212121212212111211212211122212122222111111111111111111", "positions_angstrom": [[4.371, 1.117, 11.004], [0.029, 0.477, 6.326], [8.232, 2.999, 14.001], [1.371, 1.074, 9.965], [0.359, 4.674, 5.687], [9.151, 2.507, 11.227], [9.82, 3.483, 7.709], [0.197, 1.92, 10.812], [0.684, 6.24, 7.897], [8.148, 1.29, 11.567], [0.181, 1.954, 5.675], [3.672, 9.9, 7.979], [10.462, 7.36, 10.272], [10.15, 7.222, 5.698], [4.429, 3.902, 9.618], [7.643, 7.976, 5.776], [10.347, 6.058, 9.276], [6.54, 6.491, 7.574], [8.519, 3.264, 5.406], [4.912, 10.482, 10.007], [2.94, 1.074, 16.545], [5.299, 6.483, 8.586], [2.772, 0.63, 7.377], [1.614, 3.891, 12.42], [8.319, 10.184, 11.495], [7.267, 3.893, 7.629], [9.726, 9.904, 8.847], [1.792, 4.77, 11.123], [4.418, 3.445, 8.078], [9.18, 8.419, 6.203], [9.658, 9.838, 5.527], [4.358, 3.107, 6.507], [4.987, 6.878, 5.495], [2.139, 1.494, 8.605], [0.701, 7.284, 11.745], [1.559, 10.446, 6.535], [6.31, 8.398, 16.668], [0.732, 6.16, 6.267], [6.57, 6.749, 5.986], [5.285, 7.995, 9.167], [3.713, 6.039, 6.158], [9.44, 8.628, 7.822], [3.912, 6.239, 7.762], [2.972, 4.287, 10.152], [4.18, 9.175, 9.33], [2.036, 6.332, 11.562], [8.556, 4.02, 8.584], [9.779, 0.637, 7.771], [5.786, 9.21, 14.284], [3.279, 0.211, 14.306], [2.232, 6.563, 5.765], [2.636, 1.003, 11.076], [5.377, 5.246, 9.675], [9.686, 9.897, 12.325], [4.828, 2.607, 10.552], [3.057, 1.671, 14.998], [7.074, 5.351, 5.336], [8.817, 5.601, 8.906], [8.47, 3.219, 9.963], [9.993, 3.36, 6.098], [0.463, 4.827, 10.169], [2.927, 8.603, 10.098], [3.708, 4.437, 5.81], [0.627, 10.15, 9.686], [3.584, 1.677, 6.418], [10.152, 6.647, 12.791], [7.146, 3.866, 6.004], [2.702, 8.671, 16.622], [6.998, 9.441, 12.055], [8.53, 9.852, 9.912], [5.484, 9.597, 12.708], [5.812, 2.971, 5.774], [8.285, 2.798, 18.07], [1.003, 6.879, 22.448], [8.006, 6.879, 22.441], [4.506, 0.26, 20.97], [6.255, 2.925, 22.071], [8.005, 0.262, 20.972], [6.255, 4.395, 20.678], [9.758, 6.924, 20.485], [9.754, 2.924, 22.077], [8.193, 9.676, 15.114], [2.616, 1.818, 18.357], [5.373, 5.026, 14.788], [0.675, 8.941, 16.34], [6.257, 6.923, 20.485], [9.756, 4.396, 20.687], [7.896, 4.467, 17.125], [1.048, 5.678, 18.777], [8.995, 1.766, 14.668], [7.92, 9.57, 17.166], [8.006, 5.51, 20.968], [8.001, 4.072, 22.498], [9.726, 5.49, 16.924], [1.006, 5.512, 20.973], [9.719, 6.173, 14.637], [8.364, 4.34, 15.054], [0.326, 10.228, 14.799], [1.222, 4.649, 16.965], [4.532, 4.715, 16.693], [3.029, 3.597, 17.54], [4.482, 8.352, 18.454], [2.752, 1.676, 20.488], [2.754, 9.648, 20.687], [9.838, 1.509, 18.359], [1.09, 0.547, 18.883], [2.844, 5.959, 16.695], [1.003, 0.262, 20.974], [6.257, 1.672, 20.488], [6.16, 7.193, 18.375], [2.752, 6.926, 20.49], [9.701, 0.2, 16.885], [4.505, 5.511, 20.969], [6.415, 5.892, 16.737], [4.507, 6.877, 22.443], [7.912, 8.201, 18.754], [9.754, 9.647, 20.682], [4.506, 4.07, 22.496], [4.466, 0.964, 18.792], [6.256, 9.644, 20.681], [6.346, 1.72, 18.345], [7.976, 0.432, 18.862], [7.972, 5.619, 18.83], [1.005, 1.63, 22.448], [9.353, 8.102, 16.79], [9.678, 6.988, 18.402], [2.755, 2.924, 22.074], [1.681, 2.215, 14.356], [8.004, 9.321, 22.498], [1.002, 9.322, 22.499], [0.648, 7.366, 15.23], [0.905, 8.161, 18.319], [2.788, 7.269, 18.288], [2.754, 8.175, 22.075], [4.506, 9.319, 22.497], [1.006, 4.072, 22.501], [5.964, 3.44, 17.396], [8.006, 1.63, 22.447], [5.008, 0.669, 12.42], [4.504, 1.628, 22.442], [2.755, 4.397, 20.684], [9.755, 1.675, 20.491], [6.256, 8.173, 22.071], [9.754, 8.174, 22.071], [4.544, 9.681, 16.2], [6.319, 0.489, 16.829], [0.673, 2.859, 17.75], [4.177, 2.86, 15.035], [3.055, 8.3, 11.564], [7.671, 6.989, 14.588], [1.28, 3.655, 13.861], [4.561, 5.752, 18.693], [9.263, 0.325, 15.104], [7.253, 8.559, 14.63], [5.427, 3.528, 14.302], [4.371, 8.571, 12.245], [9.12, 3.381, 12.613], [1.562, 8.586, 12.271], [1.098, 0.148, 12.983], [0.702, 4.614, 14.959], [6.661, 2.877, 13.763], [6.558, 6.015, 15.08]]}, "run_times": ["melt and quench of 2 cells with the learned potential PET-MAD, 64 runs (162 atoms): 1,854 to 4,591 s each on 4 vCPUs (AMD EPYC, Intel Xeon).", "r²SCAN relaxation, 128 runs (162 atoms): 320 to 6,192 s each on 16 vCPUs (AMD EPYC, Intel Xeon).", "HSE06 single point, 4 runs (162 atoms): 455 to 1,738 s each on 16 vCPUs (AMD EPYC, Intel Xeon)."]}